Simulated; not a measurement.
{"formula": "Ca3Nb4O12F2", "space_group": "R-3m", "property": "spin–orbit splittings at the band edges", "method": {"name": "r²SCAN with spin–orbit coupling", "program": "dft", "known_error": "In our tests on 11 semiconductors with no atom heavier than tellurium, r²SCAN's split-off energies were typically 5% under the measured ones (in Carrier and Wei, arXiv:cond-mat/0403409), while its gaps are usually too narrow, and its spin splittings have had only one test against measurement (Sakano et al., arXiv:1205.3005)."}, "notes": ["The bands, and so the gap, were made self-consistent with spin–orbit coupling, with no atom moved.", "The crystal has an inversion, which with time reversal keeps every level twofold, so no band's spins are split.", "Coordinates of k are in the reciprocal axes of the conventional cell.", "The remaining notes are on the crystal's structure and ground state.", "In a wide-gap oxide of Ti, V, Nb, Ta, Mo or W, the gap in r²SCAN is typically 0 to 15% below the measured edge of absorption, by our tests."], "structure": {"cell": {"a": 7.425, "c": 17.81}, "sites": [["Ca", "9d", 0.5, 0, 0.5], ["Nb", "3b", 0, 0, 0.5], ["Nb", "9e", 0.5, 0, 0], ["O", "18h", 0.1234, 0.8766, 0.6913], ["O", "18h", 0.1304, 0.8696, 0.4417], ["F", "6c", 0, 0, 0.1379]], "relaxed_in": "r²SCAN", "starting_structure": "a calculated one from the Materials Project"}, "values": {"r²SCAN_gap_without_the_coupling_eV": 3.2, "r²SCAN_gap_with_the_coupling_eV": 3.18, "valence_top_at": "near k = (0.33, 0.33, 0)", "conduction_bottom_at": "Γ", "valence_spin_splitting_meV": 0, "valence_spin_splitting_coefficient_α_eV_Å": 0, "conduction_spin_splitting_meV": 0, "conduction_spin_splitting_coefficient_α_eV_Å": 0}, "ground_state": {"method": "r²SCAN", "program": "dft", "energy_above_hull_meV_per_atom": 39, "magnetic_order": "none"}, "notes_on_the_results": {"notes": ["Without the coupling, neither edge is a threefold level that lies clear of the other bands, so no split-off energy is given.", "The remaining notes are on the crystal's structure and ground state.", "Another structure of this formula, in space group P4_332, lies 17 meV per atom below the crystal."]}, "run_times": {"this_property": ["r²SCAN+SOC single point with band energies (21 atoms, 50 k-points, with a search for the band edges over many further k-points): 17 s on 16 vCPUs (AMD EPYC)."]}}